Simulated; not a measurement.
{"formula": "LaYPt4In2", "space_group": "P-6m2", "property": "optical response and colour of a metal", "method": {"name": "r²SCAN", "program": "dft", "known_error": "In our tests on 21 metals, its reflectance near 633 nm missed the measured one by 4 percentage points in the median, but by 19 to 28 in copper, TiN and AuAl₂, and in an earlier test by 38 in VN."}, "notes": ["The spectrum is that of independent particles, without local fields or spin–orbit coupling. The free electrons' damping isn't calculated, but taken as 0.1 eV. The transitions between bands are smeared by 0.1 eV, and their lifetimes, which would smooth peaks and dips, are left out.", "A reflectance is a flat surface's at normal incidence, and the colour is that of its mirror reflection in daylight. They and ε are means over polarisations. The film is free-standing and has that mean ε, and the sunlight is AM1.5G. The sphere is far smaller than the wavelength, and a value for a range is a mean over photon energy.", "r²SCAN misplaces the f levels of La, so the transitions from or to them are unreliable.", "The lowest plasmon is taken as the first energy at which ε₁ rises through zero with an ε₂ under 2, or under 5 if that zero is sharp. The strongest peak of energy loss can lie far higher. Over 8 eV ε₁ often grazes zero, so the plasmon can be many eV wide, and another zero could have counted. Its energy hasn't been tested against measurement."], "structure": {"cell": {"a": 4.591, "c": 9.252}, "sites": [["La", "1a", 0, 0, 0], ["Y", "1d", "1/3", "2/3", 0.5], ["Pt", "2g", 0, 0, 0.345], ["Pt", "2h", "1/3", "2/3", 0.1744], ["In", "2i", "2/3", "1/3", 0.2588]], "relaxed_in": "r²SCAN", "starting_structure": "a calculated one from the Open Quantum Materials Database"}, "values": {"unscreened_plasma_energy_of_free_electrons_eV": 4.51, "least_unscreened_plasma_energy_over_polarisations_eV": 3.62, "polarisation_of_plasmon_and_onset": "across c", "lowest_plasmon_eV": 12.11, "interband_onset_eV": null, "reflectance_percent": {"450 nm": 43, "550 nm": 46, "633 nm": 54, "650 nm": 56}, "permittivity_at_633_nm": {"ε1": -4.1, "ε2": 11}, "interband_ε2": {"0.5 eV": 90, "0.75 eV": 49, "1 eV": 31, "1.25 eV": 24, "1.5 eV": 17, "2 eV": 10, "3 eV": 9.9, "5 eV": 9.0}, "plasmonic_quality_−ε1/ε2_at_633_nm": 0.37, "colour_CIELAB": {"L*": 74, "a*": 3, "b*": 4, "C*": 5}, "sunlight_absorbed_by_an_opaque_piece_percent": 39, "daylight_through_a_10_nm_film_percent": 38, "width_of_hyperbolic_range_eV": 0.0, "absorption_of_a_small_sphere_in_water_um2_per_um3": {"400 to 700 nm": 23, "700 to 1350 nm": 5.7}, "mean_interband_ε2_from_800_to_2500_nm": 36}, "ground_state": {"method": "r²SCAN", "program": "dft", "energy_above_hull_meV_per_atom": 10, "magnetic_order": "none"}, "notes_on_the_results": {"notes": ["The free electrons' plasma energy is 4.51 eV (4.9 across c and 3.6 along c). The plasmon is given for light polarised across c, where the crystal conducts best. That polarisation's ε₁ first rises through zero at 2.93 eV, but with an ε₂ of 11 that is too damped to count as a plasmon. The lowest zero that is sharp, or has little loss, is the plasmon at 12.11 eV.", "Up to 8 eV, the mean ε₂ of the transitions between bands has a local peak of 9.0 at 5.0 eV. For light polarised across c, the ε₂ of the transitions between bands is already over 1 at 0.3 eV, the lowest energy that is looked at, so no onset is given. A clear window, in which it stays under 1 just above the plasmon, is looked for only where the plasmon lies under 5 eV.", "At 633 nm, depending on the polarisation, it reflects 56% across c and 50% along c, a contrast of 6 points.", "Between 0.5 and 5 eV, a small sphere of it in water absorbs with its most prominent peak at 4.48 eV, where its cross-section for each volume is 49 μm² per μm³ and ε is 0.53 + 7.3i for the polarisation that absorbs most. The sphere's plasmon needs ε₁ near −3.5 and a small ε₂.", "From 3.06 eV to 3.63 eV, ε₁ is negative for one polarisation and positive for another, and that is the widest of several such stretches. But to count as hyperbolic it has to be larger in size than ε₂ in both, and no such range is 0.05 eV wide. Within that stretch it comes nearest at 3.44 eV, where ε is −1.4 + 9.7i across c and 1.3 + 9.4i along c."]}, "run_times": {"this_property": ["r²SCAN single point with independent-particle optics (8 atoms, 500 k-points, 148 bands, k·p interpolation between the k-points): 97 s on 4 vCPUs (AMD EPYC)."]}}